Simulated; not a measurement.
{"material": "InP₃ on GaN(10-10)", "family": "contacts to nitride semiconductors", "design": {"semiconductor": "GaN", "face": "(10-10)", "contact": "InP3"}, "name": "InP₃ on GaN(10-10)", "semiconductor": "GaN", "semiconductor_face": "(10-10)", "contact": "InP3", "contact_structure": "relaxed from COD 1536650", "contact_space_group": "R-3m", "spin": "none, so any magnetic order is left out", "terminating_element": null, "segregated_element": null, "method": "Periodic cells of alternating semiconductor and contact, each with two interfaces and its own orientation of the contact, which takes the strain. The learned potential PET-MAD chose each cell's endings and arrangement. Our DFT code then relaxed all but the semiconductor's middle in r²SCAN (PAW, 480 eV). A barrier joins r²SCAN's Fermi level to the bulk's HSE06 band edges through the electrostatic potential in that middle, with spin–orbit coupling in the valence edge. It and the interface energy are means of the cell's two interfaces. The interface energy is against the bulk semiconductor and the strained contact, whose strain energy is the learned potential's, at the chemical potentials given, which are in the middle of any range that is left free, and against the pure element for any added atoms. That with no reservoir has each cell at the potentials that favour it least, of those that the two crystals allow. A relaxation has settled once its forces are under 0.12 eV/Å and the next step promises under 0.03 eV, or once they are under 0.35 eV/Å and two steps have gained under 0.03 eV.", "check_against_measurements": {"summary": "This method failed its comparison with measurements on such contacts. Against published electron barriers of 13 contacts on GaN and AlN, it was 1.16 eV off (root mean square), though studies of n-type and p-type layers differ by more than that among themselves. Within one study, the difference between two contacts was 1.00 eV off, which is worse than the 0.42 eV of predicting none. AlGaN₂, BN, most compounds and interface energies are unchecked. That comparison came before the search was made to favour stoichiometric faces, and a rerun of most of its cases was still worse than predicting none. The calculated gaps of GaN and AlN are 3.15 and 5.61 eV, against a measured 3.43 (Liu et al., MRS Proceedings) and 6.02 (Physical Review B 82, 075208, 2010). So these values are this method's, and aren't known to be a real contact's.", "properties": {}}, "notes": ["with one cell, the barrier is that of the arrangement found, and another search could give a different one", "every interface is clean and at 0 K; the search lets the outer 3 to 4 Å of each crystal mix, which for a reactive metal can take up most or all of the contact, as that may be only 11 Å thick", "the search is short and can miss the lowest arrangement, and the barriers have no image lowering or band bending", "the k-mesh is shifted to leave out the zone's centre, so states at a band's very edge aren't sampled; a negative barrier means that the Fermi level lies in the band, and its size is rough", "VASP supplied the band edges' small steps from the k-mesh to the true extrema, and the spin–orbit shift", "in choosing the cells, any more or less N than a stoichiometric face has was priced at whichever end of the semiconductor's range of chemical potentials favours it least"], "electron_barrier_eV": 0.48, "hole_barrier_eV": 2.67, "hse06_band_gap_eV": 3.15, "interface_energy_J_per_m2": 1.41, "interface_energy_with_no_reservoir_J_per_m2": 1.43, "values_are": "means over the cells", "cells_without_a_result": 0, "barrier_standard_error_eV": 0.27, "barrier_standard_error_is": "from the 0.27 eV by which such a contact's cells usually scatter", "chemical_potentials_against_the_elements_eV": {"Ga": -0.65, "N": -0.65, "In": -0.29, "P": -0.1}, "cells": [{"contact_face": "(21-31)", "contact_strains_percent": [3.9, -6.9], "area_angstrom2": 66.2, "formula": "Ga64In11N64P32", "electron_barrier_eV": 0.48, "hole_barrier_eV": 2.67, "interface_energy_J_per_m2": 1.41, "rough_electron_barriers_at_the_semiconductors_upper_and_lower_faces_from_the_field_in_its_middle_eV": [0.66, 0.3], "k_mesh": [6, 2, 1], "largest_force_eV_per_angstrom": 0.061, "relaxation_settled": true, "thickest_mixed_layer_angstrom": 0.0, "contact_atoms": 43, "contact_atoms_over_3.6_angstrom_from_the_semiconductors": 28, "structure_from_the_learned_potential": {"lattice_angstrom": [[0.0, 5.194, 0.0], [-12.754, 0.0, 0.0], [-1.322, 0.36, 35.221]], "species": ["P", "P", "P", "In", "P", "In", "In", "P", "P", "P", "P", "P", "N", "N", "Ga", "Ga", "Ga", "N", "N", "Ga", "Ga", "N", "Ga", "N", "Ga", "N", "N", "Ga", "N", "N", "Ga", "N", "Ga", "Ga", "Ga", "N", "N", "N", "N", "N", "Ga", "Ga", "Ga", "Ga", "Ga", "N", "Ga", "N", "Ga", "N", "Ga", "N", "Ga", "N", "Ga", "N", "Ga", "N", "Ga", "N", "Ga", "N", "Ga", "N", "Ga", "N", "Ga", "N", "Ga", "N", "Ga", "N", "Ga", "N", "Ga", "N", "Ga", "N", "Ga", "N", "Ga", "N", "Ga", "N", "Ga", "N", "Ga", "N", "Ga", "N", "Ga", "N", "Ga", "N", "Ga", "N", "Ga", "N", "Ga", "N", "Ga", "N", "Ga", "N", "Ga", "N", "Ga", "N", "Ga", "Ga", "Ga", "Ga", "N", "N", "N", "N", "Ga", "N", "N", "N", "Ga", "Ga", "Ga", "N", "Ga", "N", "Ga", "N", "Ga", "N", "Ga", "N", "Ga", "Ga", "N", "N", "N", "Ga", "N", "Ga", "P", "P", "In", "P", "In", "P", "P", "P", "In", "P", "P", "P", "In", "P", "P", "P", "P", "In", "P", "P", "In", "P", "P", "P", "P", "In", "P", "P", "In", "P", "P"], "cartesian_positions_angstrom": [[-6.394, 2.972, -14.704], [-12.426, 3.286, -14.218], [-0.018, 0.261, -14.156], [-5.966, 0.301, -14.181], [-9.675, 0.578, -13.17], [-10.459, 3.088, -12.534], [-1.91, 2.639, -12.29], [-4.319, 0.986, -12.215], [-7.73, 0.686, -12.196], [-0.21, 0.614, -12.005], [-5.173, 2.976, -11.803], [-7.547, 2.839, -11.778], [-11.106, 3.259, -10.285], [-1.651, 3.223, -10.138], [-11.259, 5.176, -10.129], [-1.581, 5.14, -10.106], [-4.775, 0.049, -10.1], [-4.847, 3.254, -10.093], [-7.892, 3.188, -10.091], [-7.965, 5.182, -10.015], [0.008, 2.601, -9.316], [-9.62, 0.63, -9.262], [-9.612, 2.585, -9.251], [-3.163, 0.622, -9.185], [-3.172, 2.57, -9.189], [-0.016, 0.652, -9.144], [-6.363, 0.622, -9.133], [-6.358, 2.554, -9.062], [-12.744, 3.23, -7.432], [-9.563, 3.225, -7.418], [-9.591, 5.182, -7.358], [-3.201, 3.225, -7.369], [-3.174, 5.178, -7.328], [-0.002, 5.182, -7.322], [-6.367, 5.176, -7.282], [-6.375, 3.232, -7.292], [-7.993, 0.632, -6.454], [-11.158, 0.638, -6.44], [-4.769, 0.634, -6.425], [-1.591, 0.635, -6.43], [-11.17, 2.594, -6.462], [-1.576, 2.591, -6.458], [-7.998, 2.587, -6.423], [-4.762, 2.584, -6.399], [-4.778, -0.002, -4.573], [-4.781, 3.241, -4.591], [-1.593, -0.003, -4.584], [-1.592, 3.235, -4.622], [-11.159, -0.001, -4.588], [-11.159, 3.235, -4.626], [-7.977, 0.0, -4.586], [-7.977, 3.238, -4.607], [-6.377, 2.599, -3.682], [-6.377, 0.642, -3.682], [-3.188, 2.599, -3.682], [-3.188, 0.642, -3.682], [0.0, 2.599, -3.682], [0.0, 0.642, -3.682], [-9.565, 2.599, -3.682], [-9.565, 0.642, -3.682], [-3.188, 0.002, -1.841], [-3.188, 3.239, -1.841], [0.0, 0.002, -1.841], [0.0, 3.239, -1.841], [-9.565, 0.002, -1.841], [-9.565, 3.239, -1.841], [-6.377, 0.002, -1.841], [-6.377, 3.239, -1.841], [-4.783, 2.599, -0.92], [-4.783, 0.642, -0.92], [-1.594, 2.599, -0.92], [-1.594, 0.642, -0.92], [-11.16, 2.599, -0.92], [-11.16, 0.642, -0.92], [-7.971, 2.599, -0.92], [-7.971, 0.642, -0.92], [-1.594, 0.002, 0.92], [-1.594, 3.239, 0.92], [-11.16, 0.002, 0.92], [-11.16, 3.239, 0.92], [-7.971, 0.002, 0.92], [-7.971, 3.239, 0.92], [-4.783, 0.002, 0.92], [-4.783, 3.239, 0.92], [-3.188, 2.599, 1.841], [-3.188, 0.642, 1.841], [0.0, 2.599, 1.841], [0.0, 0.642, 1.841], [-9.565, 2.599, 1.841], [-9.565, 0.642, 1.841], [-6.377, 2.599, 1.841], [-6.377, 0.642, 1.841], [0.0, 0.002, 3.682], [0.0, 3.239, 3.682], [-9.565, 0.002, 3.682], [-9.565, 3.239, 3.682], [-6.377, 0.002, 3.682], [-6.377, 3.239, 3.682], [-3.188, 0.002, 3.682], [-3.188, 3.239, 3.682], [-1.599, 2.601, 4.59], [-1.596, 0.644, 4.612], [-11.158, 2.598, 4.577], [-11.159, 0.644, 4.604], [-7.969, 2.597, 4.578], [-7.973, 0.643, 4.603], [-4.778, 2.597, 4.596], [-4.781, 0.639, 4.614], [-1.608, 5.204, 6.441], [-11.166, 5.196, 6.424], [-7.972, 5.187, 6.417], [-4.764, 5.188, 6.44], [-1.614, 3.246, 6.449], [-11.15, 3.244, 6.425], [-4.772, 3.231, 6.461], [-7.962, 3.236, 6.434], [-12.756, 2.608, 7.296], [-12.751, 0.659, 7.352], [-6.382, 0.628, 7.343], [-3.19, 0.63, 7.41], [-3.186, 2.587, 7.381], [-9.555, 2.593, 7.309], [-6.376, 2.579, 7.329], [-9.567, 0.643, 7.362], [-0.071, 5.232, 9.18], [-12.743, 3.286, 9.127], [-6.345, 5.167, 9.14], [-3.199, 3.235, 9.299], [-9.558, 5.196, 9.17], [-6.373, 3.2, 9.201], [-3.163, 5.196, 9.275], [-9.54, 3.235, 9.17], [-1.541, 2.637, 10.109], [-11.155, 2.652, 9.988], [-1.592, 0.706, 10.147], [-4.799, 0.566, 10.132], [-11.158, 0.676, 10.106], [-4.802, 2.475, 10.071], [-7.967, 0.62, 10.15], [-7.97, 2.68, 10.209], [-7.885, 4.74, 11.58], [-11.381, 0.456, 11.829], [-5.331, 4.851, 12.166], [-11.586, 3.502, 12.159], [-1.308, 0.642, 12.455], [-0.995, 3.253, 12.388], [-5.599, 2.2, 12.667], [-3.692, 1.668, 13.63], [-9.345, 0.546, 13.591], [-10.161, 3.198, 13.84], [-3.488, 3.76, 14.194], [-0.732, 0.838, 15.118], [-1.271, 3.496, 15.548], [-6.772, 3.045, 14.488], [-7.223, 0.955, 15.102], [-11.2, 3.12, 15.758], [-11.467, 0.945, 15.948], [-4.558, 0.928, 16.402], [-4.99, 3.536, 15.779], [-8.164, 1.028, 17.097], [-9.051, 3.602, 17.323], [-2.25, 3.264, 17.981], [-2.384, 1.052, 17.985], [-6.36, 3.289, 18.77], [-6.381, 1.114, 18.415], [-12.278, 0.858, 18.49], [-0.27, 3.485, 18.942], [-3.283, 0.852, 20.006], [-4.078, 3.505, 20.159], [-9.824, 3.302, 19.828], [-10.13, 1.098, 19.994]]}, "structure_relaxed_in_r2scan": {"lattice_angstrom": [[0.0, 5.194, 0.0], [-12.754, 0.0, 0.0], [-1.308, 0.384, 35.283]], "species": ["P", "P", "P", "In", "P", "In", "In", "P", "P", "P", "P", "P", "N", "N", "Ga", "Ga", "Ga", "N", "N", "Ga", "Ga", "N", "Ga", "N", "Ga", "N", "N", "Ga", "N", "N", "Ga", "N", "Ga", "Ga", "Ga", "N", "N", "N", "N", "N", "Ga", "Ga", "Ga", "Ga", "Ga", "N", "Ga", "N", "Ga", "N", "Ga", "N", "Ga", "N", "Ga", "N", "Ga", "N", "Ga", "N", "Ga", "N", "Ga", "N", "Ga", "N", "Ga", "N", "Ga", "N", "Ga", "N", "Ga", "N", "Ga", "N", "Ga", "N", "Ga", "N", "Ga", "N", "Ga", "N", "Ga", "N", "Ga", "N", "Ga", "N", "Ga", "N", "Ga", "N", "Ga", "N", "Ga", "N", "Ga", "N", "Ga", "N", "Ga", "N", "Ga", "N", "Ga", "N", "Ga", "Ga", "Ga", "Ga", "N", "N", "N", "N", "Ga", "N", "N", "N", "Ga", "Ga", "Ga", "N", "Ga", "N", "Ga", "N", "Ga", "N", "Ga", "N", "Ga", "Ga", "N", "N", "N", "Ga", "N", "Ga", "P", "P", "In", "P", "In", "P", "P", "P", "In", "P", "P", "P", "In", "P", "P", "P", "P", "In", "P", "P", "In", "P", "P", "P", "P", "In", "P", "P", "In", "P", "P"], "cartesian_positions_angstrom": [[-6.393, 3.045, -14.648], [-12.393, 3.274, -14.259], [0.069, 0.264, -14.161], [-6.001, 0.375, -14.189], [-9.681, 0.654, -13.241], [-10.397, 3.183, -12.621], [-1.967, 2.695, -12.299], [-4.322, 0.952, -12.194], [-7.766, 0.736, -12.199], [-0.227, 0.666, -12.011], [-5.132, 2.953, -11.798], [-7.523, 2.884, -11.795], [-11.118, 3.281, -10.255], [-1.649, 3.235, -10.124], [-11.286, 5.197, -10.18], [-1.566, 5.153, -10.126], [-4.769, 0.05, -10.103], [-4.834, 3.251, -10.069], [-7.887, 3.212, -10.087], [-7.975, 5.205, -10.03], [0.015, 2.613, -9.328], [-9.632, 0.648, -9.258], [-9.618, 2.604, -9.275], [-3.159, 0.632, -9.174], [-3.166, 2.578, -9.189], [-0.018, 0.67, -9.126], [-6.37, 0.629, -9.125], [-6.358, 2.562, -9.069], [-12.747, 3.242, -7.414], [-9.56, 3.236, -7.41], [-9.6, 5.195, -7.386], [-3.198, 3.231, -7.35], [-3.17, 5.185, -7.341], [-0.003, 5.194, -7.336], [-6.37, 5.183, -7.296], [-6.374, 3.236, -7.283], [-7.998, 0.636, -6.448], [-11.156, 0.646, -6.432], [-4.77, 0.636, -6.419], [-1.592, 0.642, -6.417], [-11.169, 2.603, -6.473], [-1.573, 2.597, -6.462], [-8.001, 2.593, -6.431], [-4.763, 2.588, -6.403], [-4.777, -0.002, -4.583], [-4.781, 3.24, -4.581], [-1.593, -0.001, -4.592], [-1.592, 3.236, -4.609], [-11.159, 0.001, -4.6], [-11.158, 3.237, -4.617], [-7.98, 0.001, -4.599], [-7.976, 3.239, -4.598], [-6.377, 2.599, -3.682], [-6.377, 0.642, -3.682], [-3.188, 2.599, -3.682], [-3.188, 0.642, -3.682], [0.0, 2.599, -3.682], [0.0, 0.642, -3.682], [-9.565, 2.599, -3.682], [-9.565, 0.642, -3.682], [-3.188, 0.002, -1.841], [-3.188, 3.239, -1.841], [0.0, 0.002, -1.841], [0.0, 3.239, -1.841], [-9.565, 0.002, -1.841], [-9.565, 3.239, -1.841], [-6.377, 0.002, -1.841], [-6.377, 3.239, -1.841], [-4.783, 2.599, -0.92], [-4.783, 0.642, -0.92], [-1.594, 2.599, -0.92], [-1.594, 0.642, -0.92], [-11.16, 2.599, -0.92], [-11.16, 0.642, -0.92], [-7.971, 2.599, -0.92], [-7.971, 0.642, -0.92], [-1.594, 0.002, 0.92], [-1.594, 3.239, 0.92], [-11.16, 0.002, 0.92], [-11.16, 3.239, 0.92], [-7.971, 0.002, 0.92], [-7.971, 3.239, 0.92], [-4.783, 0.002, 0.92], [-4.783, 3.239, 0.92], [-3.188, 2.599, 1.841], [-3.188, 0.642, 1.841], [0.0, 2.599, 1.841], [0.0, 0.642, 1.841], [-9.565, 2.599, 1.841], [-9.565, 0.642, 1.841], [-6.377, 2.599, 1.841], [-6.377, 0.642, 1.841], [0.0, 0.002, 3.682], [0.0, 3.239, 3.682], [-9.565, 0.002, 3.682], [-9.565, 3.239, 3.682], [-6.377, 0.002, 3.682], [-6.377, 3.239, 3.682], [-3.188, 0.002, 3.682], [-3.188, 3.239, 3.682], [-1.601, 2.595, 4.6], [-1.593, 0.64, 4.594], [-11.158, 2.595, 4.586], [-11.157, 0.641, 4.596], [-7.969, 2.593, 4.59], [-7.976, 0.638, 4.591], [-4.778, 2.591, 4.608], [-4.782, 0.633, 4.6], [-1.605, 5.191, 6.439], [-11.163, 5.19, 6.435], [-7.974, 5.176, 6.422], [-4.763, 5.172, 6.445], [-1.611, 3.234, 6.434], [-11.146, 3.238, 6.416], [-4.772, 3.214, 6.449], [-7.964, 3.224, 6.426], [-12.756, 2.599, 7.303], [-12.75, 0.649, 7.338], [-6.388, 0.609, 7.321], [-3.18, 0.611, 7.373], [-3.187, 2.565, 7.398], [-9.553, 2.59, 7.33], [-6.373, 2.56, 7.35], [-9.564, 0.635, 7.362], [-0.079, 5.225, 9.19], [-12.738, 3.28, 9.106], [-6.335, 5.126, 9.136], [-3.191, 3.192, 9.258], [-9.555, 5.196, 9.194], [-6.366, 3.165, 9.182], [-3.159, 5.15, 9.264], [-9.539, 3.237, 9.169], [-1.546, 2.616, 10.094], [-11.158, 2.663, 10.002], [-1.594, 0.692, 10.133], [-4.786, 0.492, 10.053], [-11.172, 0.686, 10.09], [-4.783, 2.426, 10.164], [-7.961, 0.618, 10.157], [-7.941, 2.672, 10.217], [-7.888, 4.733, 11.613], [-11.358, 0.501, 11.844], [-5.356, 4.922, 12.175], [-11.617, 3.536, 12.167], [-1.341, 0.727, 12.549], [-1.025, 3.327, 12.344], [-5.475, 2.314, 12.47], [-3.731, 1.774, 13.666], [-9.315, 0.595, 13.681], [-10.198, 3.276, 13.881], [-3.604, 3.874, 14.302], [-0.715, 0.917, 15.143], [-1.296, 3.606, 15.581], [-7.108, 3.414, 15.137], [-7.283, 1.214, 15.274], [-11.17, 3.2, 15.823], [-11.447, 1.008, 15.97], [-4.604, 1.03, 16.482], [-5.057, 3.664, 15.962], [-8.195, 1.024, 17.286], [-8.882, 3.636, 17.249], [-2.161, 3.331, 18.026], [-2.368, 1.114, 18.0], [-6.281, 3.363, 18.941], [-6.366, 1.163, 18.555], [-12.208, 0.908, 18.496], [-0.179, 3.541, 18.974], [-3.199, 0.903, 20.052], [-3.993, 3.559, 20.242], [-9.75, 3.379, 19.803], [-10.066, 1.167, 20.001]]}}], "run_times": ["structure search with the learned potential PET-MAD (171 atoms): 833 s on 16 vCPUs (AMD EPYC).", "r²SCAN relaxation in our DFT code (171 atoms): 1,069 s on 16 vCPUs (Intel Xeon).", "r²SCAN single point in our DFT code (171 atoms): 836 s on 16 vCPUs (Intel Xeon)."]}